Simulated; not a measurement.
{"formula": "Sc2WB6", "space_group": "P6/mmm", "property": "relaxed structure and formation energy", "method": {"name": "r²SCAN", "program": "dft", "known_error": "On alloys and other crystals with few anions or none in our tests, it missed measured formation enthalpies by 0.05 eV per atom and volumes by 1.5% on average. Its competing phases and elements may have used one too. Put on one zero, their energies agreed within 0.13 meV per atom in nine of ten, but about one magnetic run in fifty ended in another state."}, "notes": ["A learned potential took the relaxation's first steps, and DFT finished it. No distortion of lower symmetry was looked for, except any that an order of spins or orbitals brings, so the crystal may be unstable against one.", "The values with spin–orbit coupling rest on a further run, with no atom moved. All the others leave it out.", "The hull is built from a list of measured and predicted phases of these elements, in the same method. Most of those were relaxed by a learned potential and then loosely by DFT, which in a few left the potential's cell as it was.", "In our tests the cohesive energies of 22 transition metals missed by 0.4 eV per atom on average, and a compound carries its elements' errors in proportion.", "The states at the Fermi level are averaged over about 0.1 eV.", "The formation energy is relative to hcp Sc (ferromagnetic in r²SCAN, unlike the real metal; the moments lower that metal by about 40 meV per Sc atom), bcc W and α-rhombohedral B."], "values": {"formation_energy_eV_per_atom": -0.814, "energy_above_hull_meV_per_atom": 39, "cohesive_energy_eV_per_atom": 6.72, "band_gap_eV": 0.0, "states_at_fermi_level_per_eV_per_atom": 0.11, "unenhanced_sommerfeld_coefficient_mJ_per_K2_per_mol_of_atoms": 0.25, "density_g_per_cm3": 6.73, "volume_Å3_per_atom": 9.28, "magnetic_order": "none", "formation_energy_with_spin_orbit_eV_per_atom": -0.806, "band_gap_with_spin_orbit_eV": 0.0, "states_at_fermi_level_with_spin_orbit_per_eV_per_atom": 0.11, "dimensions_of_bonding": 3, "is_polar": false, "nearest_neighbours_Å": {"B–B": 1.76, "W–B": 2.44, "Sc–B": 2.46}, "neighbours": {"Sc": "12 B at 2.46 Å, 5 Sc (3 at 3.08 and 2 at 3.38 Å) and 3 W at 3.08 Å", "W": "12 B at 2.44 Å, 6 Sc at 3.08 Å and 2 W at 3.38 Å", "B": "3 B (2 at 1.76 and 1 at 1.82 Å), 2 W at 2.44 Å and 4 Sc at 2.46 Å"}, "lowest_mixture_of_other_formulas": [{"formula": "ScB2", "space_group": "P6/mmm", "share_of_atoms": 0.5, "formation_energy_eV_per_atom": -0.903, "structure_is_from": "the Materials Project"}, {"formula": "ScW2B6", "space_group": "R-3m", "share_of_atoms": 0.5, "formation_energy_eV_per_atom": -0.595, "structure_is_from": "our own calculations"}], "energy_above_that_mixture_meV_per_atom": -65}, "structure": {"cell": {"a": 5.339, "c": 3.382}, "sites": [["Sc", "2c", "1/3", "2/3", 0], ["W", "1a", 0, 0, 0], ["B", "6k", 0.3293, 0, 0.5]], "relaxed_in": "r²SCAN", "before_relaxation": {"source": "a calculated one from the Alexandria database", "space_group": "P6/mmm", "cell": {"a": 5.349, "c": 3.396}, "sites": [["Sc", "2c", "1/3", "2/3", 0], ["W", "1a", 0, 0, 0], ["B", "6k", 0.33, 0, 0.5]]}}, "notes_on_the_results": {"notes": ["The crystal lies 39 meV per atom above another structure of this formula, one from our own calculations in space group R-3m. That structure has a formation energy of −0.853 eV per atom and 9.3 Å³ per atom, and is listed with 9 atoms in its primitive cell. On its own mesh of k-points, that structure's gap is zero in r²SCAN.", "The relaxed crystal is itself among the listed phases, one from Alexandria.", "No lower state came from starting with parallel spins.", "Its electrons could fill whole bands, but these overlap the next by at least 0.94 eV."]}, "run_times": {"relaxation_and_ground_state": ["The learned potential PET-MAD, first guess at the structure, which DFT may not use (9 atoms): 11 s on 4 vCPUs (Intel Xeon).", "r²SCAN single point, 5 runs (9 atoms): from 6 s (175 k-points, spin-polarised) to 8 s (1,215 k-points) on 4 vCPUs (AMD EPYC), summing to 36 s.", "r²SCAN relaxation (9 atoms, 539 k-points, 9 steps): 15 s on 4 vCPUs (AMD EPYC).", "r²SCAN relaxation (9 atoms, 1,215 k-points, 4 steps): 7 s on 16 vCPUs (AMD EPYC).", "r²SCAN single point with band energies (9 atoms, 768 k-points, bands at 204 k-points): 12 s on 4 vCPUs (AMD EPYC).", "r²SCAN single point with density of states (9 atoms, 324 k-points, 2,592-point k-mesh for the density of states): 4 s on 4 vCPUs (AMD EPYC).", "r²SCAN+SOC single point with density of states (9 atoms, 324 k-points, 2,592-point k-mesh for the density of states): 11 s on 16 vCPUs (AMD EPYC).", "Together these used 10 vCPU-minutes."]}}